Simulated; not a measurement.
{"material": "amorphous SiO₂/largely crystalline HfO₂ with an oxide layer of 50% Ce and 50% Te", "family": "dipole layers between amorphous silica and largely crystalline hafnia", "design": {"dopant": "Ce", "codopant": "Te", "share": 50}, "added_cations_1e14_per_cm2": {"Ce": 3.63, "Te": 3.63}, "method": "Learned potentials made this structure. NEP89 quenched the two films, and PET-MAD relaxed them, and then, with every mass set to 25 u, melted the middle of the stack at 5000 K, held it at 3200 K for 4.5 ps, cooled it to 1400 K in 9 ps and then to 100 K, and relaxed it. r²SCAN at 500 eV (PAW, Γ point, dipole correction) then relaxed it for up to 12 steps, towards 0.12 eV/Å. Atoms tagged 0 stayed where the potentials put them, and those tagged 2 moved as one body. The undoped stacks' and crystalline oxides' values were calculated beforehand in the DFT code, with the same PAW files. A threshold shift is the vacuum step of a blank, which is the same stack with a layer of HfO₂, less this stack's.", "check_against_measurements": "This method missed its check: for six elements, differences between mean shifts were 0.32 V off, where 0.25 was allowed and predicting no change gives 0.44. That supports a large change's direction, and not its size. The other quantities are unchecked. No measured shift was compared for Ce. No measured shift was compared for Te.", "limits": "There is no silicon channel, gate metal or fixed charge, and the layer was put at the interface by hand. The potentials have no explicit long-range electrostatics. PET-MAD's energies favour large dipoles more than r²SCAN's do, so it probably exaggerates differences between layers. The slab's free faces can set its gap. The melt's height is fixed by an assumed volume for each oxide, which the added thickness mostly repeats.", "note": "This is one small glass. Its step scatters from glass to glass by 0.6 to 1.2 V, depending on the layer, so only the mean of many is a prediction. A state's shares are as the DFT code divides it among the atoms, and another division would give other shares.", "zero_of_the_shifts": "The blank only adds HfO₂ to HfO₂, which should shift nothing, yet its vacuum step lies 0.26 ± 0.05 V from that of the stack with no layer, for an unknown cause. So the zero of these shifts is unsure by about that much, and those from the blank were mostly more negative than the measured ones.", "threshold_shift_of_all_cells_V": {"mean": -0.607, "standard_error": 0.07, "cells": 121, "mean_from_the_stack_with_no_layer": -0.352}, "r2SCAN": {"vacuum_step_hafnia_less_silica_eV": -0.689, "slab_gap_eV": 1.256, "highest_filled_state_shares": {"O": 0.95, "Si": 0.0, "Hf": 0.04, "Ce": 0.0, "Te": 0.0}, "lowest_empty_state_shares": {"O": 0.04, "Si": 0.0, "Hf": 0.0, "Ce": 0.96, "Te": 0.0}, "threshold_shift_V": -0.413, "largest_force_left_eV_per_angstrom": 0.093, "dopants": {"Ce": {"effective_coordination_number": 5.32, "oxygen_bond_angstrom": 2.246, "share_of_its_oxygens_on_Si": 0.1, "share_of_its_oxygens_on_Hf": 0.7}, "Te": {"effective_coordination_number": 3.39, "oxygen_bond_angstrom": 1.938, "share_of_its_oxygens_on_Si": 0.29, "share_of_its_oxygens_on_Hf": 0.5}}, "Si_O_Si_bridges": 45, "oxygens_on_one_Si": 6, "O_O_bonds": 0}, "structure_from_the_learned_potentials": {"cell_angstrom": [10.5, 10.5, 30.0], "elements": "O Si O Si O O Si Si O Si O Si O O O O Si O O O O Si Si O O O Si O O O O O Si O O O O Si O O O O Si O O Si Si Si O O O Si O O Si O O O O O O Si Si O O O O O Si Si Si Si O O O O O Hf O Hf O Hf O O O O Hf O O O Hf O O O Hf Hf O O O O O Hf O O O Hf O O O O O Hf Hf Hf Hf Hf Hf O O Hf O O O O Hf Hf O Hf O O Hf O Hf O O O O Hf Hf Hf O O O O Ce O O Ce O O Ce O O O O Te O O O O Te Te O O O O Te Ce", "tags": "110001111000001110101000011001101010100010010100000011001001111111111100121211121111221212211211111221221222122112122122212212122222111122121211111111111111111111111111", "positions_angstrom": [[3.444, 2.072, 11.949], [7.366, 2.794, 11.256], [5.775, 4.204, 5.63], [0.482, 7.724, 6.273], [7.397, 4.171, 7.64], [3.871, 4.807, 14.731], [6.477, 10.412, 11.565], [3.429, 0.421, 12.009], [6.933, 1.408, 11.947], [7.151, 4.893, 6.193], [1.87, 5.605, 8.509], [2.647, 4.184, 8.519], [4.549, 8.046, 6.531], [10.038, 4.964, 7.505], [6.92, 2.705, 9.715], [6.154, 6.452, 11.078], [5.09, 6.716, 9.946], [0.224, 9.252, 5.729], [7.986, 7.708, 9.786], [6.677, 8.81, 7.644], [4.948, 10.336, 12.069], [1.114, 0.074, 6.182], [10.056, 5.0, 5.874], [2.691, 8.866, 8.434], [0.391, 0.531, 7.55], [7.606, 9.974, 14.967], [4.587, 6.113, 14.096], [0.072, 7.45, 7.849], [1.223, 1.496, 5.4], [10.107, 6.096, 10.004], [8.42, 6.173, 12.032], [8.544, 4.627, 5.369], [2.973, 8.689, 10.032], [0.797, 4.043, 5.393], [2.187, 4.715, 11.969], [3.434, 2.932, 5.685], [6.747, 10.098, 9.982], [5.918, 7.465, 7.162], [4.088, 4.281, 7.784], [10.306, 6.548, 5.391], [3.716, 6.644, 12.812], [8.363, 1.619, 7.735], [0.286, 5.98, 8.529], [2.724, 3.359, 9.882], [2.669, 10.062, 6.235], [6.891, 5.643, 12.233], [9.507, 0.617, 8.357], [7.537, 9.067, 8.99], [5.611, 6.534, 8.455], [2.092, 7.518, 6.221], [8.942, 9.605, 8.462], [4.738, 3.371, 6.587], [8.963, 2.93, 11.434], [9.926, 1.127, 9.836], [7.131, 2.637, 8.125], [1.788, 3.089, 7.647], [5.639, 2.061, 15.832], [5.706, 2.26, 7.358], [6.842, 6.506, 6.225], [6.723, 4.056, 12.002], [2.173, 7.475, 10.864], [10.041, 1.735, 11.309], [2.901, 6.128, 11.516], [6.161, 5.961, 13.641], [9.838, 8.313, 11.588], [3.897, 5.678, 10.298], [4.539, 8.233, 10.124], [0.742, 9.675, 15.078], [2.341, 3.161, 11.408], [9.078, 7.077, 10.82], [1.808, 2.898, 6.009], [3.081, 8.616, 6.869], [0.086, 8.051, 18.669], [1.991, 8.996, 24.627], [6.9, 2.79, 18.682], [5.491, 8.994, 24.623], [5.509, 7.98, 20.734], [0.213, 6.718, 20.471], [9.599, 5.019, 16.638], [3.742, 2.596, 24.189], [3.717, 2.913, 18.74], [3.747, 1.542, 20.457], [7.301, 8.163, 18.976], [2.008, 7.948, 20.492], [3.744, 4.066, 22.798], [7.244, 4.064, 22.807], [5.452, 4.217, 19.2], [2.0, 6.553, 24.571], [2.067, 9.041, 17.143], [0.241, 4.069, 22.81], [7.241, 2.592, 24.193], [2.041, 4.407, 17.017], [5.515, 0.194, 20.904], [8.991, 6.552, 24.578], [3.79, 6.877, 20.556], [0.25, 1.537, 20.466], [0.276, 0.058, 19.047], [0.362, 5.385, 18.997], [1.958, 5.424, 20.998], [1.995, 3.744, 24.619], [7.245, 1.339, 22.607], [5.584, 9.386, 19.198], [3.75, 6.594, 22.613], [0.234, 1.343, 22.612], [9.186, 7.713, 15.35], [5.494, 5.183, 23.095], [0.239, 9.314, 22.813], [7.244, 6.592, 22.616], [8.861, 9.438, 17.205], [3.74, 9.314, 22.806], [8.989, 3.743, 24.627], [0.145, 8.375, 16.586], [1.954, 4.111, 19.318], [3.743, 7.845, 24.199], [2.032, 9.458, 19.157], [0.241, 7.847, 24.206], [8.991, 5.184, 23.103], [2.015, 0.188, 20.928], [5.493, 1.3, 24.559], [7.242, 7.844, 24.203], [3.74, 1.339, 22.607], [9.016, 0.191, 20.98], [7.244, 9.311, 22.808], [5.493, 6.55, 24.572], [9.001, 9.378, 19.37], [0.24, 2.596, 24.197], [5.009, 4.795, 17.19], [5.492, 10.428, 23.09], [0.244, 6.595, 22.621], [8.989, 8.995, 24.631], [1.99, 10.431, 23.096], [5.489, 3.742, 24.619], [7.295, 6.75, 20.485], [3.597, 5.496, 19.09], [7.329, 0.237, 19.055], [9.003, 5.461, 20.922], [1.99, 1.304, 24.563], [8.99, 10.432, 23.096], [7.171, 1.637, 20.51], [1.994, 5.185, 23.097], [5.425, 2.749, 20.715], [8.988, 1.301, 24.57], [4.557, 7.262, 15.255], [7.161, 5.392, 18.964], [3.974, 3.072, 16.216], [7.423, 9.328, 12.348], [9.058, 7.95, 20.777], [3.636, 6.552, 17.033], [2.512, 1.375, 15.776], [1.303, 6.71, 16.003], [7.343, 1.166, 16.838], [0.412, 2.825, 18.859], [2.533, 0.019, 13.277], [0.942, 2.416, 11.66], [2.037, 2.689, 20.761], [2.606, 10.098, 15.204], [5.466, 5.448, 20.919], [3.77, 0.08, 19.006], [2.763, 10.145, 10.72], [9.736, 0.561, 12.407], [0.679, 4.92, 15.734], [9.189, 9.377, 13.122], [8.94, 2.654, 20.478], [6.041, 9.662, 17.115], [4.006, 8.005, 18.703], [8.882, 2.338, 16.955], [7.446, 8.484, 16.138], [8.999, 4.002, 18.683]]}, "structure_after_r2SCAN": {"cell_angstrom": [10.5, 10.5, 30.0], "elements": "O Si O Si O O Si Si O Si O Si O O O O Si O O O O Si Si O O O Si O O O O O Si O O O O Si O O O O Si O O Si Si Si O O O Si O O Si O O O O O O Si Si O O O O O Si Si Si Si O O O O O Hf O Hf O Hf O O O O Hf O O O Hf O O O Hf Hf O O O O O Hf O O O Hf O O O O O Hf Hf Hf Hf Hf Hf O O Hf O O O O Hf Hf O Hf O O Hf O Hf O O O O Hf Hf Hf O O O O Ce O O Ce O O Ce O O O O Te O O O O Te Te O O O O Te Ce", "tags": "110001111000001110101000011001101010100010010100000011001001111111111100121211121111221212211211111221221222122112122122212212122222111122121211111111111111111111111111", "positions_angstrom": [[3.5, 2.066, 11.9], [7.395, 2.802, 11.249], [5.775, 4.204, 5.63], [0.482, 7.724, 6.273], [7.397, 4.171, 7.64], [4.03, 4.932, 14.885], [6.537, 10.416, 11.59], [3.486, 0.418, 11.999], [6.963, 1.426, 11.955], [7.151, 4.893, 6.193], [1.87, 5.605, 8.509], [2.647, 4.184, 8.519], [4.549, 8.046, 6.531], [10.038, 4.964, 7.505], [6.929, 2.698, 9.713], [6.174, 6.474, 11.079], [5.104, 6.716, 9.95], [0.224, 9.252, 5.729], [7.977, 7.684, 9.741], [6.677, 8.81, 7.644], [5.002, 10.323, 12.055], [1.114, 0.074, 6.182], [10.056, 5.0, 5.874], [2.691, 8.866, 8.434], [0.391, 0.531, 7.55], [8.03, 9.969, 14.952], [4.696, 6.193, 14.124], [0.072, 7.45, 7.849], [1.223, 1.496, 5.4], [10.111, 6.088, 9.995], [8.457, 6.21, 12.01], [8.544, 4.627, 5.369], [2.986, 8.679, 10.036], [0.797, 4.043, 5.393], [2.238, 4.695, 11.996], [3.434, 2.932, 5.685], [6.788, 10.097, 10.005], [5.918, 7.465, 7.162], [4.088, 4.281, 7.784], [10.306, 6.548, 5.391], [3.764, 6.631, 12.846], [8.363, 1.619, 7.735], [0.286, 5.98, 8.529], [2.722, 3.368, 9.878], [2.669, 10.062, 6.235], [6.94, 5.664, 12.211], [9.507, 0.617, 8.357], [7.537, 9.067, 8.99], [5.611, 6.534, 8.455], [2.092, 7.518, 6.221], [8.942, 9.605, 8.462], [4.738, 3.371, 6.587], [8.995, 2.939, 11.414], [9.928, 1.101, 9.847], [7.131, 2.637, 8.125], [1.788, 3.089, 7.647], [6.037, 2.131, 15.96], [5.706, 2.26, 7.358], [6.842, 6.506, 6.225], [6.761, 4.078, 11.976], [2.212, 7.458, 10.888], [10.061, 1.731, 11.312], [2.947, 6.117, 11.549], [6.244, 5.979, 13.629], [9.84, 8.376, 11.478], [3.928, 5.667, 10.319], [4.552, 8.232, 10.109], [1.076, 9.754, 15.186], [2.374, 3.148, 11.407], [9.094, 7.106, 10.783], [1.808, 2.898, 6.009], [3.081, 8.616, 6.869], [0.54, 8.15, 18.741], [2.453, 9.069, 24.685], [7.343, 2.86, 18.733], [5.953, 9.067, 24.68], [5.959, 8.071, 20.794], [0.672, 6.803, 20.537], [10.094, 5.059, 16.692], [4.204, 2.669, 24.247], [4.168, 2.975, 18.796], [4.205, 1.611, 20.524], [7.755, 8.23, 19.03], [2.483, 8.021, 20.516], [4.206, 4.139, 22.856], [7.705, 4.138, 22.865], [5.924, 4.288, 19.255], [2.462, 6.626, 24.629], [2.499, 9.15, 17.188], [0.703, 4.142, 22.868], [7.703, 2.665, 24.251], [2.48, 4.462, 17.126], [5.971, 0.274, 20.955], [9.453, 6.625, 24.636], [4.256, 6.946, 20.616], [0.701, 1.622, 20.534], [0.715, 0.152, 19.107], [0.827, 5.477, 19.066], [2.428, 5.51, 21.058], [2.457, 3.818, 24.676], [7.707, 1.413, 22.665], [6.033, 9.464, 19.26], [4.212, 6.667, 22.67], [0.696, 1.416, 22.67], [9.572, 7.714, 15.506], [5.956, 5.256, 23.153], [0.701, 9.387, 22.871], [7.706, 6.665, 22.674], [9.274, 9.532, 17.254], [4.202, 9.387, 22.864], [9.451, 3.816, 24.684], [0.554, 8.435, 16.66], [2.403, 4.187, 19.404], [4.205, 7.918, 24.257], [2.46, 9.55, 19.214], [0.703, 7.921, 24.264], [9.453, 5.257, 23.16], [2.47, 0.261, 20.975], [5.955, 1.373, 24.617], [7.704, 7.917, 24.261], [4.202, 1.412, 22.665], [9.468, 0.271, 21.036], [7.706, 9.385, 22.866], [5.955, 6.623, 24.63], [9.446, 9.464, 19.437], [0.702, 2.669, 24.255], [5.452, 4.873, 17.226], [5.954, 10.501, 23.148], [0.705, 6.668, 22.679], [9.451, 9.068, 24.689], [2.452, 10.504, 23.153], [5.951, 3.815, 24.677], [7.757, 6.82, 20.546], [4.051, 5.557, 19.146], [7.779, 0.312, 19.117], [9.461, 5.541, 20.968], [2.452, 1.377, 24.621], [9.452, 10.505, 23.154], [7.628, 1.719, 20.573], [2.456, 5.258, 23.154], [5.875, 2.836, 20.777], [9.45, 1.374, 24.628], [4.75, 7.387, 15.23], [7.617, 5.465, 19.023], [4.354, 3.096, 16.349], [7.489, 9.365, 12.407], [9.511, 8.037, 20.839], [4.079, 6.602, 17.098], [2.919, 1.424, 15.801], [1.741, 6.776, 16.113], [7.811, 1.259, 16.919], [0.88, 2.904, 18.94], [2.654, 0.059, 13.312], [0.978, 2.389, 11.643], [2.506, 2.767, 20.843], [2.932, 10.146, 15.226], [5.926, 5.527, 20.966], [4.221, 0.141, 19.066], [2.785, 10.131, 10.736], [9.738, 0.6, 12.455], [1.174, 4.985, 15.802], [9.279, 9.381, 13.111], [9.389, 2.733, 20.528], [6.5, 9.758, 17.159], [4.505, 8.044, 18.72], [9.345, 2.426, 17.046], [7.867, 8.545, 16.226], [9.467, 4.085, 18.729]]}, "run_times": ["melt and quench of 2 cells with the learned potential PET-MAD, 64 runs (168 atoms): 3,313 to 7,117 s each on 4 vCPUs (AMD EPYC).", "r²SCAN relaxation, 127 runs (168 atoms): 425 to 18,325 s each on 16 vCPUs (AMD EPYC, Intel Xeon).", "HSE06 single point, 4 runs (168 atoms): 764 to 3,109 s each on 16 vCPUs (AMD EPYC, Intel Xeon)."]}